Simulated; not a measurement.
{"formula": "LiAg2NpS4", "space_group": "P2/m", "property": "orbital make-up of the electronic states", "method": {"name": "r²SCAN, with Löwdin's projections of the states", "program": "our DFT code", "known_error": "In our tests on 61 crystals, our DFT code and VASP agreed within 0.05 eV on a centre and 1 point on a share nine times in ten, but another choice of orbitals often changes a share by 10 to 60% of itself, and typically moves a centre by 0.1 eV, or by 0.3 for an early metal's d and 0.7 for a metal's p."}, "notes": ["Our DFT code projects the states on free atoms' orbitals, made orthogonal by Löwdin's method, and our own script averages over energy, so counts and shares are approximate.", "A shell's centre is the mean energy of the middle 80% of its filled states, over all its element's atoms, and its marks are the means around their 10% and 90% points. Its count includes its share of the bonds, so a formally empty shell has one too.", "Energies are from the Fermi level, and states are counted down to −12 eV, or −17 for Np 6d and S 3p. A shell may have gaps between its marks, so its centre is a mean and needn't be a level. Weight in a distant band can pull a mark far out, and the centre too.", "In reality the 5f states of Np are much changed by spin–orbit coupling and by correlation, which are left out, so their figures are only a rough guide.", "Densities of states are of both spins, and are converged to about 5%, except beside narrow peaks and in dips. Those at the Fermi level are averaged over about 0.1 eV, so beside a steep edge they take in its tail.", "The rest of the states lies in shells that aren't named, such as most elements' outer s, or in no orbital, as between the atoms. Most metals' empty p shells aren't projected on, so their neighbours' counts and shares take in part of that weight.", "The d shell of Np is wide enough to take in part of the neighbours' states, so its weight in the filled states and at the Fermi level can be too high.", "The remaining notes are on the crystal's structure and ground state.", "A partly filled 5f shell has several states in r²SCAN, and a calculation can end in one that is up to 0.1 eV per atom above the lowest, with another gap and another ranking of the magnetic orders.", "The ground state's moments on neptunium are the spins alone, without the orbital moments that spin–orbit coupling brings. The real moments on neptunium, and their order, may be quite different, or they may vanish.", "r²SCAN puts the filled 5f levels of neptunium too high and the empty ones too low, which can close a gap.", "r²SCAN can give a metal moments that are too large, or that the real one lacks, and can choose the wrong order."], "caution": "The crystal's structure or ground state is in some doubt; see the notes after the results.", "values": {"filled_shells": {"Ag 4d": {"electrons_per_atom": 9.8, "centre_eV": -3.65, "lower_mark_eV": -4.7, "upper_mark_eV": -1.8}, "Np 6d": {"electrons_per_atom": 2.5, "centre_eV": null, "lower_mark_eV": null, "upper_mark_eV": -1.7}, "Np 5f": {"electrons_per_atom": 4.0, "centre_eV": -1.54, "lower_mark_eV": -2.9, "upper_mark_eV": -0.8}, "S 3p": {"electrons_per_atom": 4.7, "centre_eV": -3.05, "lower_mark_eV": -4.9, "upper_mark_eV": -0.9}}, "states_at_the_fermi_level_per_eV_per_atom": 0.059, "mean_states_per_eV_per_atom_in_ranges_from_the_fermi_level": {"−1.5 to 0 eV": 0.67, "−0.3 to 0 eV": 0.14, "0 to 0.3 eV": 0.38, "0 to 1.5 eV": 0.58}, "shares_at_the_fermi_level_percent": {"S 3p": 45, "Np 5f": 41, "Ag 4d": 9, "Np 6d": 1, "the rest": 5}, "states_at_the_fermi_level_per_eV_per_atom_of_its_element": {"Ag 4d": 0.021, "Np 6d": 0.003, "Np 5f": 0.19, "S 3p": 0.053}}, "structure": {"cell": {"a": 6.32, "b": 4.007, "c": 6.525, "beta": 107.88}, "sites": [["Li", "1a", 0, 0, 0], ["Ag", "1e", 0.5, 0.5, 0], ["Ag", "1g", 0.5, 0, 0.5], ["Np", "1f", 0, 0.5, 0.5], ["S", "2m", 0.2384, 0, 0.7434], ["S", "2n", 0.2335, 0.5, 0.2456]], "relaxed_in": "r²SCAN", "starting_structure": "a calculated one from the Alexandria database"}, "ground_state": {"method": "r²SCAN", "program": "our DFT code", "energy_above_hull_meV_per_atom": 77, "magnetic_order": "antiferromagnetic"}, "notes_on_the_results": {"notes": ["Part of Np 6d lies far down, among the s bands, which pull its lower mark down to −12.9 eV, and can pull its centre too, which comes out at −5.32 eV, so neither is given as a value.", "Within 1.5 eV of the Fermi level the density of states, per eV and atom and averaged over about 0.1 eV, is highest (1.30) at +1.25 eV. It stays above half of that from +1.12 to +1.33 eV. Within 1.5 eV of the Fermi level it is lowest (0.051) at −0.05 eV.", "The remaining notes are on the crystal's structure and ground state.", "The ground state's bands, in r²SCAN, touch or overlap only slightly, and that functional can close a real gap."]}, "run_times": {"this_property": ["Our DFT code, r²SCAN single point with density of states (16 atoms, 180 k-points, 1,008-point k-mesh for the density of states, spin-polarised): 92 s on 16 vCPUs (Intel Xeon)."]}}